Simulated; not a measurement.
{"formula": "ErPdP", "space_group": "Pnma", "property": "surface energy and work function", "of": {"face": "(1 0 0)", "termination": "Er, with Pd at 0.80 Å beneath it as cut"}, "method": {"name": "r²SCAN on a slab", "program": "our DFT code", "known_error": "In our r²SCAN tests, work functions were 0.2 eV too low on average and up to 0.7 (37 faces of 16 crystals), and five elements' mean surface energies within 21% of measurement; compounds' are untested."}, "notes": ["The surface stress is rough: in our test on one face of a metal, it went from 0.8 to 1.9 N/m with the mesh and the thickness.", "The cut breaks 19.7 Er–Pd (3.02 to 3.26 Å), 13.1 Er–Er (3.54 to 3.56 Å), 13.1 Er–P (2.81 Å), 6.6 Pd–P (2.79 Å) and 6.6 Pd–Pd (3.00 Å) bonds per nm², for the two new faces together.", "The slab is bare and stoichiometric. A learned potential (PET-OMat) chose its cut and starting positions, from which r²SCAN relaxed it. A reconstruction may have been missed, and no other thickness was tried.", "The remaining notes are on the crystal's structure and ground state.", "Er is calculated as trivalent, with its 4f electrons held in the core, so their moment and levels are left out. Its PAW file is pslibrary's, regenerated with an added f projector that was set by agreement with VASP."], "caution": "The crystal's structure or ground state is in some doubt; see the notes after the results.", "structure": {"cell": {"a": 6.867, "b": 3.965, "c": 7.685}, "sites": [["Er", "4c", 0.032, 0.25, 0.1887], ["Pd", "4c", 0.1484, 0.25, 0.5616], ["P", "4c", 0.2475, 0.25, 0.8773]], "relaxed_in": "r²SCAN", "starting_structure": "a calculated one from the Materials Project", "slab": {"atoms": 24, "thickness_A": 13.7, "surface_cell": {"a": 3.97, "b": 7.69, "gamma": 90.0}}}, "values": {"surface_energy_J_per_m2": 1.69, "work_function_eV": 2.73, "tensile_surface_stress_averaged_over_directions_N_per_m": 0.1, "outer_atoms_move_out_from_slab_middle_A": {"Er": -0.2}}, "ground_state": {"method": "r²SCAN", "program": "our DFT code", "energy_above_hull_meV_per_atom": 0, "magnetic_order_without_4f_moments": "none"}, "notes_on_the_results": {"notes": ["The remaining notes are on the crystal's structure and ground state.", "Learned potentials relaxed some other structures of this formula and put them higher, and DFT didn't calculate them, so one may still be lower.", "The ground state's bands, in r²SCAN, touch or overlap only slightly, and that functional can close a real gap."]}, "run_times": {"this_property": ["The learned potential PET-OMat, first guess at the structure, which DFT may not use (12 atoms): 9 s on 4 vCPUs (AMD EPYC).", "The learned potential PET-OMat, screening and relaxations of candidate slabs, 3 runs (at most 128 atoms): from 35 s (1 face) to 3.7 min (13 faces) on 16 vCPUs, summing to 5.3 min.", "Our DFT code, r²SCAN relaxation in a fixed cell, 3 runs (cell with vacuum, 5 steps): from 18 s (24 atoms, 60 k-points) to 1.7 min (48 atoms, 20 k-points) on 16 vCPUs, summing to 2.4 min.", "Our DFT code, r²SCAN single point, 6 runs: from 24 s (12 atoms, 1,008 k-points) to 1.7 min (48 atoms, 48 k-points, cell with vacuum) on 16 vCPUs, summing to 5.4 min.", "Our DFT code, r²SCAN single point with band energies (48 atoms, 48 k-points, bands at 14 k-points, cell with vacuum): 76 s on 16 vCPUs (Intel Xeon).", "Together these used 3.8 vCPU-hours.", "These runs were for 3 cuts of its faces together."]}}